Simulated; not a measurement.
{"formula": "CaPtSn3", "space_group": "I4mm", "property": "electric field gradients and quadrupole couplings", "method": {"name": "r²SCAN", "program": "dft", "known_error": "These runs use's own PAW data, which differ from the ground state's."}, "notes": ["The gradients are for atoms at rest. Vzz is the tensor's principal value of largest size. A coupling is the size of eQVzz/h, for the isotope's tabulated quadrupole moment Q (Stone, IAEA, INDC(NDS)-0833, 2021). A site's number counts its element's sites in the structure's order.", "Spin–orbit coupling is left out, which can move the gradients at and beside Pt and Sn. In our tests it moved some heavy elements' by next to nothing, and Bi's in Bi₂Se₃ by over half.", "We haven't compared a gradient at Pt with measurement, so the known error doesn't cover it.", "The remaining notes are on the crystal's structure and ground state.", "r²SCAN puts grey tin, the reference for Sn, about 0.1 eV per atom too far below white tin, the metal (against the real difference in Mehl et al., arXiv:2010.07168). So a metal's formation energy can be about 0.1 eV too high for each Sn atom, as our fit to measured intermetallics also finds, with a wide scatter. That changes its energy above the hull only where elemental Sn is a competing phase."], "caution": "Some of these results are doubtful; see the notes after them.", "values": {"sites": {"Ca": {"Vzz_1e21_V_per_m2": 0.99, "asymmetry": 0.0, "isotope": "43Ca", "quadrupole_coupling_size_MHz": 0.974, "highest_NQR_line_MHz": 0.209}, "Pt": {"Vzz_1e21_V_per_m2": -7.52, "asymmetry": 0.0, "Vzz_axis": "along c (towards a neighbouring Sn)"}, "Sn1": {"Vzz_1e21_V_per_m2": -14.8, "asymmetry": 0.0}, "Sn2": {"Vzz_1e21_V_per_m2": 18.8, "asymmetry": 0.08}}}, "structure": {"cell": {"a": 4.752, "c": 11.318}, "sites": [["Ca", "2a", 0, 0, 0], ["Pt", "2a", 0, 0, 0.3603], ["Sn", "2a", 0, 0, 0.5872], ["Sn", "4b", 0, 0.5, 0.2531]], "relaxed_in": "r²SCAN", "starting_structure": "a guess, made by putting other elements into another crystal's structure, and relaxing or resizing it with learned potentials"}, "ground_state": {"method": "r²SCAN", "program": "dft", "energy_above_hull_meV_per_atom": 86, "magnetic_order": "none"}, "notes_on_the_results": {"notes": ["By Löwdin's projections in the DFT code, Pt's d orbitals hold 9.10 electrons, and dxy + dx²−y² − (dxz + dyz)/2 − dz² is −0.06, with z along the axis of Vzz. These counts move charge from anions to cations, so they compare only between sites with like neighbours, and to about 0.03 electron. A positive imbalance makes Vzz more positive, but uneven p orbitals, which aren't counted, often outweigh it.", "The gradient at Pt is what is left of large parts that cancel.", "At Ca, Sn1 and Sn2, a coarser mesh of k-points may change the gradient by up to a quarter, or by 0.04 × 10²¹ V/m² where it is small."]}, "run_times": {"this_property": ["r²SCAN single point with electric field gradients (5 atoms, 3,200 k-points): 49 s on 4 vCPUs (Intel Xeon).", "r²SCAN single point with electric field gradients on a coarser k-mesh as a check (5 atoms, 1,600 k-points): 49 s on 4 vCPUs (Intel Xeon).", "r²SCAN single point (5 atoms, 864 k-points): 22 s on 4 vCPUs (AMD EPYC).", "Together these used 8.0 vCPU-minutes."]}}